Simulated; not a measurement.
{"formula": "C24H24N6O8S2Zn", "space_group": "P-1", "property": "spin–orbit splittings at the band edges", "method": {"name": "r²SCAN with spin–orbit coupling", "program": "dft", "known_error": "In our tests on 11 semiconductors with no atom heavier than tellurium, r²SCAN's split-off energies were typically 5% under the measured ones (in Carrier and Wei, arXiv:cond-mat/0403409), while its gaps are usually too narrow, and its spin splittings have had only one test against measurement (Sakano et al., arXiv:1205.3005)."}, "notes": ["The bands, and so the gap, were made self-consistent with spin–orbit coupling, with no atom moved.", "The crystal has an inversion, which with time reversal keeps every level twofold, so no band's spins are split.", "Coordinates of k are in the reciprocal axes of the conventional cell.", "The remaining notes are on the crystal's structure and ground state.", "The gap in r²SCAN+rVV10 is typically 20 to 30% too narrow, by our tests."], "values": {"r²SCAN_gap_without_the_coupling_eV": 1.9, "r²SCAN_gap_with_the_coupling_eV": 1.9, "valence_top_at": "zone-boundary point k = (0, 0.5, 0)", "conduction_bottom_at": "zone-boundary point k = (−0.5, 0.5, 0.5)", "valence_spin_splitting_meV": 0, "valence_spin_splitting_coefficient_α_eV_Å": 0, "conduction_spin_splitting_meV": 0, "conduction_spin_splitting_coefficient_α_eV_Å": 0}, "structure": {"cell": {"a": 5.848, "b": 6.85, "c": 15.233, "alpha": 100.96, "beta": 99.56, "gamma": 96.75}, "sites": [["N", "2i", 0.1753, 0.7606, 0.5305], ["N", "2i", 0.2508, 0.2492, 0.0838], ["N", "2i", 0.3888, 0.7428, 0.5508], ["H", "2i", 0.0491, 0.3584, 0.2267], ["H", "2i", 0.1757, 0.3753, 0.0797], ["H", "2i", 0.211, 0.6803, 0.9672], ["H", "2i", 0.1818, 0.8662, 0.6947], ["H", "2i", 0.2574, 0.3261, 0.5505], ["H", "2i", 0.2137, 0.3539, 0.3876], ["H", "2i", 0.2796, 0.8498, 0.2465], ["H", "2i", 0.3626, 0.8042, 0.0574], ["H", "2i", 0.3843, 0.2509, 0.0485], ["H", "2i", 0.3497, 0.8696, 0.8554], ["H", "2i", 0.4136, 0.3523, 0.7159], ["H", "2i", 0.4354, 0.8645, 0.4104], ["Zn", "1a", 0, 0, 0], ["C", "2i", 0.0753, 0.2554, 0.7435], ["C", "2i", 0.0991, 0.7626, 0.4382], ["C", "2i", 0.1416, 0.2909, 0.5959], ["C", "2i", 0.1638, 0.8081, 0.2909], ["C", "2i", 0.2175, 0.3103, 0.2443], ["C", "2i", 0.2288, 0.3038, 0.6876], ["C", "2i", 0.2509, 0.8161, 0.3817], ["C", "2i", 0.3099, 0.3091, 0.3339], ["C", "2i", 0.3424, 0.249, 0.1762], ["C", "2i", 0.349, 0.8163, 0.7123], ["C", "2i", 0.4428, 0.8178, 0.8018], ["C", "2i", 0.4707, 0.7499, 0.6434], ["O", "2i", 0.0781, 0.4478, 0.908], ["O", "2i", 0.0871, 0.0893, 0.8825], ["O", "2i", 0.2725, 0.82, -0.0002], ["O", "2i", 0.4349, 0.32, 0.8767], ["S", "2i", 0.1793, 0.2807, 0.861]], "relaxed_in": "r²SCAN+rVV10", "starting_structure": "a measured one from the Crystallography Open Database"}, "ground_state": {"method": "r²SCAN+rVV10", "program": "dft", "energy_above_hull_meV_per_atom": 241, "magnetic_order": "none"}, "notes_on_the_results": {"notes": ["Without the coupling, neither edge is a threefold level that lies clear of the other bands, so no split-off energy is given."]}, "run_times": {"this_property": ["r²SCAN single point, 2 runs (65 atoms): 13 s (24 k-points) and 28 s (72 k-points) on 16 vCPUs (AMD EPYC).", "r²SCAN single point with band energies, 3 runs (65 atoms, 24 k-points): from 12 s (bands at 15 k-points) to 29 s (bands at 80 k-points) on 16 vCPUs (AMD EPYC), summing to 61 s.", "r²SCAN+SOC single point with band energies (65 atoms, 24 k-points, with a search for the band edges over many further k-points): 38 s on 16 vCPUs (AMD EPYC).", "Together these used 37 vCPU-minutes."]}}